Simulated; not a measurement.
{"formula": "RhPd2Pt5", "space_group": "Fmmm", "property": "magnetocrystalline anisotropy and orbital moments", "method": {"name": "r²SCAN with spin–orbit coupling, in the projected form, by second variation, summed by tetrahedra, without the spins' canting", "program": "dft", "known_error": "On 20 ferromagnetic metals in our tests, given their measured structures and orders, it had the measured easy direction for 16 and the anisotropy constant within a factor of two for 10, but another order can reverse its sign. r²SCAN has no unique form for spins that can tilt. On 60 random magnets with small cells, in the DFT code but with smearing, older PAW data and coarser k-meshes, the spin–orbit part in its multicollinear form, which we trust less, differed from the projected form's by a median of 21%, and had the other sign for 6."}, "notes": ["The anisotropy field is 2K/M, the magnetic hardness is √(K/μ₀M²), and the bound on the energy product is for a coercivity as large as that field.", "With so heavy an element, second variation can be a third off a self-consistent result.", "The anisotropy is for 0 K, and includes the dipolar energy. We haven't tested the orbital moments against measurements.", "An element's sites are numbered as they come in the structure.", "The remaining notes are on the crystal's structure and ground state.", "The magnetic orders were compared without spin–orbit coupling, which is strong on Rh, and can change which is lowest.", "r²SCAN can give a metal moments that are too large, or that the real one lacks, and can choose the wrong order."], "structure": {"cell": {"a": 5.536, "b": 7.864, "c": 11.076}, "sites": [["Rh", "4a", 0, 0, 0], ["Pd", "8i", 0, 0, 0.2491], ["Pt", "4b", 0, 0, 0.5], ["Pt", "16j", 0.25, 0.25, 0.124]], "relaxed_in": "r²SCAN", "starting_structure": "a calculated one from the Alexandria database"}, "values": {"anisotropy_constant_MJ_per_m3": 5.0, "anisotropy_energy_meV_per_magnetic_atom": 3.8, "easy_axis": "b", "hard_axis": "c", "direction_is_clear_of_the_k_point_error": true, "anisotropy_field_T": 31, "magnetic_hardness_parameter": 6.23, "bound_on_the_energy_product_kJ_per_m3": 32, "spin_magnetisation_T": 0.4, "orbital_moments_μB": {"spins along b": {"Rh": 0.056, "Pd": 0.008, "Pt1": 0.129, "Pt2": 0.099}, "spins along a": {"Rh": 0.072, "Pd": -0.014, "Pt1": 0.114, "Pt2": 0.119}}}, "ground_state": {"method": "r²SCAN", "program": "dft", "energy_above_hull_meV_per_atom": 6, "magnetic_order": "ferromagnetic"}, "notes_on_the_results": {"notes": ["Spin–orbit coupling is added to the collinear state by second variation. In r²SCAN the spin moments within atomic spheres are Rh 1.26, Pd 0.37, Pt1 0.51, Pt2 0.45 μB. The magnetic atoms are taken to be those of Rh.", "The easiest direction is b. Spins along a cost 3.76 meV per magnetic atom more, and along c, the hardest, 4.92. The barrier between the first two is K = 5.00 MJ/m³, to within about 0.59 from the k-points and how they are summed.", "In meV per magnetic atom, the energy along a less that along b is made of +2.88 from spin–orbit coupling in second variation with smearing, +0.88 from removing the smearing and +0.00 from the dipolar fields between the atoms (without a sample's shape). Half the change in each element's spin–orbit energy is Rh −1.24, Pd +0.26, Pt +2.58. That splits what two elements cause together equally between them, and would add up to the first part if second order were exact. Here the shares add up to +1.60, which is far from it, so they are at best a rough guide to which element causes the anisotropy.", "Orbital moments are means over a site's atoms, projected on orthogonalised (Löwdin) atomic orbitals, in second variation, and positive where parallel to the atom's spin.", "The dipolar part is summed over the spin density of the run without spin–orbit coupling. It leaves out each atom's field on itself, taking an atom to be all the points that lie nearest to it.", "In its projected form, r²SCAN sees the spin density only along the direction that is being tested, so a tilt of the spins away from that direction has no exchange field. Symmetry lets the spins cant when they lie along some of these directions. The projected form leaves out the energy of that canting, which can exceed the whole anisotropy, and reverse its sign.", "By the DFT code's own check, second variation's spin–orbit part may be off even in sign, through terms of higher order in the coupling or too coarse a k-mesh.", "The finest k-mesh has 9,720 points. The directions' energies are summed on it by tetrahedra, which have no smearing but converge more slowly with the k-mesh. The density, the spin and orbital moments and the elements' shares have a Gaussian smearing of 0.1 eV. The PAW data and the cutoff, of 627 eV, are the defaults of the DFT code."]}, "run_times": {"this_property": ["r²SCAN single point (8 atoms, 360 k-points, spin-polarised): 30 s on 4 vCPUs (Intel Xeon).", "NumPy and SciPy, dipolar sum over the spin density: 4 s on 4 vCPUs (Intel Xeon).", "r²SCAN single point with force-theorem magnetic anisotropy, continued from the converged state, 2 runs (8 atoms, 360 k-points, spin-polarised): 5.3 min (2,880-point k-mesh for the non-self-consistent bands) and 14 min (9,720-point k-mesh for the non-self-consistent bands) on 4 vCPUs (Intel Xeon).", "Together these used 81 vCPU-minutes."]}}